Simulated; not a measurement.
{"formula": "InSe", "space_group": "R3m", "property": "a dopant's or impurity's charge states, levels and formation energy", "of": {"defect": "interstitial Zn"}, "series": ["Guests between the atoms in InSe (R3m)", "Zn between the atoms in different crystals"], "results": {"r²SCAN+rVV10": {"method": {"name": "r²SCAN+rVV10 supercell at one k-point, searched from several starting structures in PBEsol, with more supplied afterwards, corrected for its size, and set against HSE06's band edges, with the energies of the states that are stable or nearly so from a larger supercell of 128 atoms at four k-points", "program": "VASP 6.6.1 for the supercells and the alignment of the band edges, and our DFT code for the host's permittivities, gap in HSE06 and competing phases, with our own scripts for the search, the relaxations and the size correction", "known_error": "As it's run here, against 10 measured levels of interstitials (all in Si or Ge), this method was 0.08 eV off on average, or 7% of the gap (18% at worst), where guessing mid-gap is 27% off. Any that it didn't find in the gap (2) count as at its edge. That passed our mark. The tests of the method as it's run here weren't blind: the calculation, and our rules for which values count, were refined after results on those cases had been seen, though nothing was fitted to them. Formation energies were checked only for 8 interstitial 3d metals in Si, and were 0.43 eV (16%) from measured ones on average, and mostly too low.", "formation_energies": "They are VASP's, all lowered by 0.03 eV, which is our DFT code's difference from it on single points at a charge of 0, each with its own elements. That is because VASP's PAW files here are lighter."}, "values": {"host_band_gap_in_HSE06_eV": 1.16, "stable_charges": [2, 0], "further_charges_may_be_stable": true, "transition_levels": [{"charges": "+2/0", "above_valence_band_eV": 0.54, "below_conduction_band_eV": 0.62}], "formation_energy_with_fermi_level_at_valence_band_top_eV": {"+2": 0.2, "+1": 1.05, "0": 1.27}, "formation_energy_with_fermi_level_in_mid_gap_eV": 1.27, "growth_for_these_energies": {"favours_the_defect": "most", "chemical_potentials_from_elements_at_0_K_eV": {"Zn": -0.35}, "in_equilibrium_with": ["elemental In", "solid ZnSe from the Materials Project"]}, "capture_of_a_carrier": {"check_of_the_relaxation_energy": {"method": "r²SCAN+rVV10 in VASP, on its own structures, corrected for each cell's size", "in_the_first_supercell_at_one_k_point_eV": 0.5, "in_128_atoms_with_four_k_points_eV": 0.39, "note": "If the defect's level is nearly degenerate, those four can hide a real Jahn–Teller distortion, and that cell's value may itself be too low."}, "charge_before": 1, "captures": "hole", "zero_phonon_line_eV": 0.85, "relaxation_energy_eV": 0.5, "mean_phonon_energy_meV": null, "huang_rhys_factor": null, "classical_barrier_to_nonradiative_capture_eV": null, "emission_peak_if_radiative_eV": null, "emission_width_at_300_K_eV": null}}, "bader_charges": {"method": "Bader's partition of r²SCAN+rVV10's density in our DFT code, on VASP's structures and spins, in units of e. They are usually much smaller than formal charges.", "by_the_cell's_charge": {"+2": {"guest": 0.88, "nearest_neighbours": [{"element": "Se", "count": 4, "in_the_perfect_crystal": -0.77}]}, "0": {"guest": 0.52, "nearest_neighbours": [{"element": "In", "count": 1, "mean_charge": 0.68, "in_the_perfect_crystal": 0.77}, {"element": "Se", "count": 3, "mean_charge": -0.85, "in_the_perfect_crystal": -0.77}]}}}, "second_code": {"method": "Our DFT code repeated the stable states in r²SCAN+rVV10 as single points on VASP's structures and spins, with its own PAW files and its own energies of the elements. It then searched each for a lower electronic state, with the spin free and the atoms held. The structures, the band edges, any change in a larger supercell and any hydrogen-like estimate are taken from the first calculation, so those aren't checked.", "levels_above_valence_band": {"(+2/0)": {"VASP_eV": 0.54, "dft_eV": 0.55, "difference_as_percent_of_the_gap": 1.0}}, "formation_energy_from_the_elements_in_mid_gap": {"VASP_eV": 0.96, "dft_eV": 0.93, "difference_as_percent": -3.4}, "search_by_charge": {"+2": "It found no state more than 0.05 eV lower.", "0": "It found no state more than 0.05 eV lower."}}, "g0w0": {"method": "Our DFT code ran G₀W₀ from r²SCAN, without spin–orbit coupling, on the host's own cell, with a k-mesh of 7×7×3, and on the defect's closed shells, with the supercell's 48 sites and one k-point. A closed shell's quasiparticle gives the level with the atoms held, and our own code corrects that for the cell's size, taking its charge as a point. VASP's energy of the relaxation that follows is added where an electron leaves, and subtracted where one arrives. A level that takes several electrons at once is the mean of its steps. These levels weren't converged in the cell's size or checked against measurements, and a d or f level can depend strongly on the functional from which G₀W₀ starts.", "host's_gap_eV": 1.38, "levels": {"(+2/0)": {"r²SCAN+rVV10's_level_as_percent_of_HSE06's_gap": 46, "G₀W₀'s_level_above_its_valence_band_eV": 0.67, "as_percent_of_its_gap": 48, "steps": [{"from_charge": 2, "to_charge": 1, "G₀W₀'s_level_with_the_atoms_held_eV": 1.17, "r²SCAN+rVV10's_relaxation_energy_eV": 0.2, "change_in_a_larger_supercell_eV": 0.04}, {"from_charge": 0, "to_charge": 1, "G₀W₀'s_level_with_the_atoms_held_eV": 0.33, "r²SCAN+rVV10's_relaxation_energy_eV": 0.0, "doubt": "The guest has a host atom's site at a charge of 0 but not at +1, so this relaxation energy includes that rearrangement."}]}}}}, "HSE06": {"method": {"name": "HSE06 supercell at one k-point, with the atoms relaxed from where r²SCAN+rVV10 left them after a search in PBEsol, and from the structures that were supplied afterwards, and corrected for its size, with r²SCAN+rVV10's changes of energy in a larger supercell of 128 atoms at four k-points", "program": "Our DFT code, after the semilocal runs in VASP 6.6.1, with our own scripts for the search, the relaxations and the size correction", "known_error": "As it's run here, against 9 measured levels of interstitials (all in Si or Ge), this method was 0.13 eV off on average, or 12% of the gap (28% at worst), where guessing mid-gap is 26% off. Any that it didn't find in the gap (2) count as at its edge. That missed our pass mark, since it lacked over a fifth of the levels. It gave no value for 1 more. The tests of the method as it's run here weren't blind: the calculation, and our rules for which values count, were refined after results on those cases had been seen, though nothing was fitted to them."}, "values": {"host_band_gap_eV": 1.15, "stable_charges": [2, 0], "further_charges_may_be_stable": true, "transition_levels": [{"charges": "+2/0", "above_valence_band_eV": 0.58, "below_conduction_band_eV": 0.57}]}}, "DD-RSH-CAM": {"method": {"name": "DD-RSH-CAM supercell at one k-point, with the atoms relaxed from where r²SCAN+rVV10 left them after a search in PBEsol, and from the structures that were supplied afterwards, and corrected for its size, with r²SCAN+rVV10's changes of energy in a larger supercell of 128 atoms at four k-points", "program": "Our DFT code, after the semilocal runs in VASP 6.6.1, with our own scripts for the search, the relaxations and the size correction", "known_error": "As it's run here, against 9 measured levels of interstitials (all in Si or Ge), this method was 0.23 eV off on average, or 20% of the gap (54% at worst), and mostly too high, where guessing mid-gap is 26% off. Any that it didn't find in the gap (2) count as at its edge. That missed our pass mark, since it lacked over a fifth of the levels. It gave no value for 1 more. The tests of the method as it's run here weren't blind: the calculation, and our rules for which values count, were refined after results on those cases had been seen, though nothing was fitted to them."}, "values": {"host_band_gap_eV": 1.45, "stable_charges": [2, 0], "further_charges_may_be_stable": true, "transition_levels": [{"charges": "+2/0", "above_valence_band_eV": 0.76, "below_conduction_band_eV": 0.68}]}}}, "formation_energy_from_the_elements_in_mid_gap": {"about": "The guest comes from its element at 0 K, and any atom that it replaces returns to its own, so no compound limits their chemical potentials. The Fermi level is in the middle of HSE06's gap, and each method has its own lowest charge there. The elements have r²SCAN's structures and magnetic orders in each method, but for weak moments and moves worth under 0.05 eV, and any change that r²SCAN found in a larger supercell is added in each. Unless it's noted otherwise, the r²SCAN and rev-vdW-DF2 values are VASP's, shifted by our DFT code's difference from it on single points in r²SCAN. The HSE06 value comes from the same code and supercells as its levels, with no dispersion forces. The rev-vdW-DF2 value comes from single points in VASP on r²SCAN's structures and spins, at each charge within 0.5 eV of the lowest in r²SCAN. HSE06's and rev-vdW-DF2's formation energies haven't been checked against measurements. The charge in mid-gap is 0 in r²SCAN+rVV10, +2 in HSE06, 0 in rev-vdW-DF2.", "r²SCAN+rVV10": {"program": "VASP, shifted towards our DFT code", "charge": 0, "energy_eV": 0.93}, "HSE06": {"program": "our DFT code", "charge": 2, "energy_eV": 0.9, "by_charge_with_fermi_level_at_valence_band_top_eV": {"+2": -0.24, "0": 0.92}}, "rev-vdW-DF2": {"program": "VASP, shifted towards our DFT code", "charge": 0, "energy_eV": 0.71}, "agreement": {"on_the_sign": "they agree", "spread_eV": 0.22, "spread_as_percent_of_the_mean_size": 26}}, "explaining_quantities": {"about": "These are for the first supercell, and the charges that came out stable, except those whose energy is only an estimate. Each functional relaxes from the last one's structure, and stops once it's predicted to gain under 8 meV more (16 in r²SCAN, after its first step), so distances may be a few hundredths of an Å off its own minimum, or still the last one's. One k-point can split bonds that should be equal, by as much as 6% for a soft centre in a narrow gap, and so a splitting of that size doesn't show a real distortion. A guest's move off its site may be false too. Orbitals are Kohn–Sham ones at the supercell's one k-point, which misses the band edges, and count from that functional's own valence-band top with no correction for the cell's charge, so they aren't transition levels. The nearest atoms needn't all be bonded.", "host_band_edges_on_r²SCAN+rVV10's_structure_with_the_mean_potentials_aligned": {"r²SCAN+rVV10": {"valence_band_top_eV": 0.0, "conduction_band_bottom_eV": 0.79}, "HSE06": {"valence_band_top_eV": -0.2, "conduction_band_bottom_eV": 0.96}}, "host_static_permittivity_in_r²SCAN_principal_values": [7.6, 10.7, 10.7], "r²SCAN+rVV10": {"moments_and_shares": "within VASP's atomic spheres", "by_charge": {"+2": {"no_atom_moved_in_this_functional": true, "nearest_atoms_Å": {"Se": [2.38, 2.53, 2.53, 2.53]}, "largest_move_of_a_host_atom_Å": 0.4, "the_cell's_moment_μB": 0, "highest_filled_orbital": {"eV": -0.21, "percent_on_the_guest": 1}, "lowest_empty_orbital": {"eV": 1.15, "percent_on_the_guest": 18}}, "0": {"no_atom_moved_in_this_functional": true, "nearest_atoms_Å": {"Se": [2.53, 2.54, 2.54], "In": [2.54, 3.13]}, "largest_move_of_a_host_atom_Å": 2.87, "the_cell's_moment_μB": 0, "highest_filled_orbital": {"eV": 0.28, "percent_on_the_guest": 0}, "lowest_empty_orbital": {"eV": 1.66, "percent_on_the_guest": 1}}}}, "HSE06": {"moments_and_shares": "Hirshfeld's and Voronoi's, in our DFT code", "by_charge": {"+2": {"nearest_atoms_Å": {"Se": [2.39, 2.54, 2.54, 2.54]}, "largest_move_of_a_host_atom_Å": 0.39, "the_cell's_moment_μB": 0, "highest_filled_orbital": {"eV": -0.22, "percent_on_the_guest": 1}, "lowest_empty_orbital": {"eV": 1.55, "percent_on_the_guest": 15}}, "0": {"nearest_atoms_Å": {"Se": [2.53, 2.54, 2.55], "In": [2.55, 3.13]}, "largest_move_of_a_host_atom_Å": 2.87, "the_cell's_moment_μB": 0, "highest_filled_orbital": {"eV": 0.28, "percent_on_the_guest": 0}, "lowest_empty_orbital": {"eV": 2.07, "percent_on_the_guest": 1}}}}, "DD-RSH-CAM": {"moments_and_shares": "Hirshfeld's and Voronoi's, in our DFT code", "by_charge": {"+2": {"nearest_atoms_Å": {"Se": [2.4, 2.54, 2.55, 2.55]}, "largest_move_of_a_host_atom_Å": 0.41, "the_cell's_moment_μB": 0, "highest_filled_orbital": {"eV": -0.25, "percent_on_the_guest": 1}, "lowest_empty_orbital": {"eV": 1.84, "percent_on_the_guest": 14}}, "0": {"nearest_atoms_Å": {"Se": [2.54, 2.55, 2.56], "In": [2.57, 3.13]}, "largest_move_of_a_host_atom_Å": 2.87, "the_cell's_moment_μB": 0, "highest_filled_orbital": {"eV": 0.33, "percent_on_the_guest": 0}, "lowest_empty_orbital": {"eV": 2.33, "percent_on_the_guest": 1}}}}}, "structure": {"host": {"relaxed_in": "r²SCAN+rVV10", "relaxed_by": "our DFT code", "cell": {"a": 4.019, "c": 25.252}, "sites": [["In", "3a", 0, 0, 0], ["In", "3a", 0, 0, 0.1103], ["Se", "3a", 0, 0, 0.2832], ["Se", "3a", 0, 0, 0.4938]], "starting_structure": "a calculated one from the Materials Project"}, "defect_in_r²SCAN+rVV10": {"supercell_vectors_Å": [[-8.038, 2.32, -8.417], [-2.01, -8.122, -8.417], [-10.048, 1.16, 8.417]], "the_16_nearest_atoms_from_the_guest_by_charge_Å": {"+2": [["Se", 0.01, -0.01, -2.38], ["Se", 1.91, 1.11, 1.24], ["Se", -1.94, 1.1, 1.21], ["Se", -0.02, -2.23, 1.21], ["In", 2.06, -1.22, 2.56], ["In", -0.03, 2.4, 2.57], ["In", -2.11, -1.21, 2.55], ["In", -2.2, 1.24, -3.33], ["In", -0.04, -2.53, -3.35], ["In", 2.18, 1.26, -3.38], ["Se", -2.03, -3.44, -1.9], ["Se", -4.0, -0.03, -1.9], ["Se", 2.0, 3.48, -1.99], ["Se", -2.03, 3.47, -1.96], ["Se", 1.99, -3.49, -1.97], ["Se", 4.02, 0.0, -1.99]], "0": [["Se", -1.95, -1.08, -1.19], ["In", -0.05, 0.02, 2.54], ["Se", 1.87, -1.12, -1.3], ["Se", -0.03, 2.23, -1.22], ["In", -0.11, 0.1, -3.13], ["In", 3.95, 0.13, -0.29], ["In", 1.99, -3.48, -0.16], ["In", -2.03, -3.5, -0.15], ["In", 2.03, 3.52, -0.24], ["In", -4.08, 0.07, -0.15], ["In", -2.08, 3.53, -0.16], ["Se", 2.0, -1.1, 3.89], ["Se", -0.02, 2.36, 3.87], ["In", 3.82, 0.14, 2.46], ["Se", -2.08, -1.14, 3.89], ["In", 1.97, 3.43, 2.53]]}}}, "notes": {"on all the methods": ["Charges from +2 to 0 were calculated, in a supercell of 48 atoms whose images lie 11.9 Å apart. There, at one mean-value k-point, away from Γ, VASP relaxed 57 defect structures with PBEsol, and then, with r²SCAN+rVV10, the best at each charge that the defect held. A relaxation stops, often at its first step in the second functional, once it is predicted to gain under 4 meV more in the first or 8 meV in the second (16 after its first step), and that gain is counted. One that runs out of steps may have up to 50 meV left. The size correction (after Kumagai and Oba) uses a static permittivity of 7.6 to 10.7 by axis. Of the structures in PBEsol, 36 began from random places, at charges of +2, +1 and 0. Where PBEsol left other forms near the best there, the lowest few were relaxed in r²SCAN+rVV10 too. Last, four in PBEsol began from the best structure of a nearby charge. That stage found no clearly lower state that is counted. Since the first supercell's size can decide between close structures, two more of them, at a charge of +1, were relaxed in r²SCAN+rVV10 in a larger one too. No clearly lower state came of that. After all that, one more structure was supplied, since other runs of ours suggested a lower state or a further stable charge. At 0 there was one that we had reached by relaxations, at this charge or others, from a starting structure with the guest in a host atom's place and that atom beside it. That one was relaxed in r²SCAN+rVV10 in the first supercell and, if it was sound there, in the larger one, which decides. That lowered r²SCAN+rVV10's own state by 0.76 eV at 0. Each form that we had reached so was also tried in PBEsol at any nearby charge where it seemed promising, and only the best were supplied.", "No run was made at a negative charge, since the search stops where PBEsol shows no level of the defect's own for more electrons, so such a state isn't ruled out.", "But for what was supplied, only its likeliest places and some random ones were calculated, so a lower one may have been missed.", "A guest that takes a host atom's site, and leaves that atom between the others, can count as this defect too, but the search often misses such forms. The values aren't compared with those of the two as separate defects, which may cost less.", "At a charge of 0 it has in effect taken one In's site in the first supercell, so the atom without a site is the host's.", "Only the nearest neighbours are listed, so longer bonds may be left out.", "Every value leaves out spin–orbit coupling, which in r²SCAN+rVV10 narrows the host's gap by 0.02 eV (3%).", "The host was relaxed with its symmetry kept. On a coarser k-mesh that both codes took, VASP's gap with the supercell's PAW files differs from our DFT code's in HSE06 by −0.017 eV (−1.5%), and in DD-RSH-CAM by −0.008 eV (−0.5%).", "DD-RSH-CAM's share of exact exchange comes from the electronic permittivity in r²SCAN, and wasn't made self-consistent. Fitted to the screening in the random-phase approximation on r²SCAN's bands, its inverse range is 1.18 Å⁻¹.", "The search can still miss a lower structure. In 91 settled defects of a random sample, twelve further random starting structures at each charge that they held lowered the least energy at some Fermi level by over 0.1 eV in 11, in r²SCAN's first supercell. The median of those falls was 0.4 eV (17% of the gap), and the largest 1.9 eV. Counting unstable charges too, 27 of 424 states fell by over 0.1 eV. This record's values include no such further random structures.", "To scale any error here, 0.1 eV is 8.7% of this crystal's gap in HSE06. The tests and other runs of ours that the methods' notes cite mostly used earlier builds of the programs."], "on r²SCAN+rVV10": ["Aligned by the mean electrostatic potential, HSE06's valence-band top lies 0.20 eV below r²SCAN+rVV10's, and its conduction-band bottom 0.17 eV above r²SCAN+rVV10's, whose gap is 0.79 eV with the supercell's settings. Unless it is said below, a deep level stays put while those edges move, so its depth changes by that edge's shift.", "With r²SCAN+rVV10, VASP also relaxed the states that are stable or nearly so in a larger supercell, of 128 atoms whose images lie 16.1 Å apart, and corrected them likewise. That changed their energies by +0.03 eV at +2, +0.07 eV at +1 and +0.07 eV at 0. In that cell they and the perfect crystal were last relaxed with four k-points in place of one, which by itself changed their energies by up to 0.01 eV. The results include those changes, while the structures and the relaxation that follows a capture are the first cell's. Any other charge takes the change of the nearest one that was repeated. Counting from the valence-band top, the first cell alone gave (+2/0) at 0.52 eV.", "The level (+2/0) takes more than one electron at once (negative U), and there the charge +1 lies 0.32 eV higher.", "At a charge of +2, it has 4 Se at 2.38 to 2.53 Å. At a charge of 0, it has 3 Se at 2.54 Å and 1 In at 2.54 Å, and one In atom has moved 2.9 Å away from it.", "From its element at 0 K, whatever else that would form, it costs 0.35 eV less.", "At a charge of +1 the defect can capture a hole from the valence-band top, which frees 0.85 eV. The atoms then rearrange, by 19.9 amu^½ Å in mass-weighted distance, and give 0.50 eV to phonons, so the emission peaks at 0.36 eV. Of that relaxation, 0.10 eV is the correction for the cell's size, mostly for the ions' polarisation beyond it. The motion and its forces are only those within the cell. An atom moves by 1.5 Å or more, even to the nearest copy of the final structure. Any error in HSE06's gap passes into these energies. So this capture's relaxation probably includes a step from one well to another, which one pair of parabolas doesn't describe, and no phonon energy, Huang–Rhys factor, barrier or width is given. This capture is at the level (+2/+1), 0.85 eV above the valence-band top and 0.30 eV below the conduction-band bottom. That isn't among the levels above, since the state at a charge of +1 misses being stable by 0.32 eV where it comes nearest. In that state, with one unpaired electron and 33% of the atoms' spin on one Zn, it has 6 Se at 2.66 to 2.87 Å and 1 In at 3.22 Å. By these energies so much of what the capture frees goes to phonons that it would hardly give light, so its peak is only for information. In our tests of an earlier version of this method in GaN, emission peaks were 0.15 to 0.9 eV too low, or 4 to 26% of its gap.", "The chemical potentials rest on energies at 0 K in r²SCAN+rVV10, by our DFT code, of the elements, the host and any competing phases, each relaxed within its symmetry and searched for lower magnetic states in small cells. Those phases were picked from lists of known and predicted crystals by earlier calculations and learned potentials' estimates, so one may have been missed. Unmeasured cells that seem to be only the host with a little of the guest weren't counted."], "on HSE06": ["Our DFT code then relaxed the perfect cell and four of the defect's structures in HSE06, on the same lattice but without dispersion forces. The perfect cell's atoms moved by up to 0.02 Å, which gained 0.04 eV, and the defect's structures were given the same moves beforehand. The valence-band top and the gap of 1.15 eV are HSE06's by our DFT code for the crystal's own cell, whose atoms were relaxed likewise, but on a k-mesh and with its symmetry kept. That narrowed the gap by 0.01 eV.", "At each structure's end our DFT code searched for a lower electronic state, with the net spin free. The atoms were held in that search, so it can miss a state that is lower only once they have moved. For the states that count it found none more than 0.03 eV lower.", "Last, this hybrid relaxed the defect straight from each supplied structure. At 0 that gave the state that counts, whose gain on relaxing is from there.", "With r²SCAN+rVV10, VASP also relaxed the states that are stable or nearly so in a larger supercell, of 128 atoms whose images lie 16.1 Å apart, and corrected them likewise. That changed their energies by +0.03 eV at +2, +0.07 eV at +1 and +0.07 eV at 0. In that cell they and the perfect crystal were last relaxed with four k-points in place of one, which by itself changed their energies by up to 0.01 eV. HSE06 wasn't run in that cell, and its energies at those charges are given the same changes. Any other charge takes the change of the nearest one that was repeated.", "As the Fermi level rises through the gap, the defect's charge goes from +2 to 0. (+2/0) lies 0.58 eV above the valence-band top and 0.57 eV below the conduction-band bottom. It takes more than one electron at once (negative U), and there the charge +1 lies 0.35 eV higher. No negative state was found to be stable in the gap.", "Counting from the valence-band top, the study from r²SCAN+rVV10's energies, in HSE06's gap of 1.16 eV on r²SCAN's structure, has (+2/0) at 0.54 eV.", "At a charge of +2, it has 4 Se at 2.39 to 2.54 Å. At a charge of 0, it has 3 Se at 2.54 Å and 1 In at 2.55 Å, and one In atom has moved 2.9 Å away from it.", "The defect's own relaxation in HSE06 gained 0.01 eV at +2, 0.01 eV at +1 and 0.01 eV at 0.", "The following capture's numbers are only for information, and aren't settled, since one of its two states isn't counted as stable. At a charge of +1 the defect can capture an electron from the conduction-band bottom, which frees 0.92 eV. The atoms then rearrange, by 43.1 amu^½ Å in mass-weighted distance, and give 0.89 eV to phonons, so the emission peaks at 0.03 eV. Of that relaxation, 0.05 eV is the correction for the cell's size, mostly for the ions' polarisation beyond it. The motion and its forces are only those within the cell. An atom moves by 1.5 Å or more, even to the nearest copy of the final structure. Any error in HSE06's gap passes into these energies. So this capture's relaxation may include a step from one well to another, which one pair of parabolas doesn't describe, and no phonon energy, Huang–Rhys factor, barrier or width is given. This capture is at the level (+1/0), 0.23 eV above the valence-band top and 0.92 eV below the conduction-band bottom. That isn't among the levels above, since the state at a charge of +1 misses being stable by 0.35 eV where it comes nearest. In that state, with one unpaired electron, it has 6 Se at 2.68 to 2.89 Å and 1 In at 3.22 Å. The guest has a host atom's site at a charge of 0 but not at +1, so the zero-phonon line and any relaxation energy include that rearrangement, which a capture may not bring about."], "on DD-RSH-CAM": ["Our DFT code then relaxed the perfect cell and four of the defect's structures in DD-RSH-CAM, on the same lattice but without dispersion forces. The perfect cell's atoms moved by up to 0.01 Å, which gained 0.04 eV, and the defect's structures were given the same moves beforehand. The valence-band top and the gap of 1.45 eV are DD-RSH-CAM's by our DFT code for the crystal's own cell, whose atoms were relaxed likewise, but on a k-mesh and with its symmetry kept. That narrowed the gap by 0.03 eV. DD-RSH-CAM's share of exact exchange falls from 100% at short range to 14% at long range, which is the inverse of the crystal's electronic permittivity, and is half way between at 0.4 Å.", "At each structure's end our DFT code searched for a lower electronic state, with the net spin free. The atoms were held in that search, so it can miss a state that is lower only once they have moved. For the states that count it found none more than 0.03 eV lower.", "Last, this hybrid relaxed the defect straight from each supplied structure. At 0 that gave the state that counts, whose gain on relaxing is from there.", "With r²SCAN+rVV10, VASP also relaxed the states that are stable or nearly so in a larger supercell, of 128 atoms whose images lie 16.1 Å apart, and corrected them likewise. That changed their energies by +0.03 eV at +2, +0.07 eV at +1 and +0.07 eV at 0. In that cell they and the perfect crystal were last relaxed with four k-points in place of one, which by itself changed their energies by up to 0.01 eV. DD-RSH-CAM wasn't run in that cell, and its energies at those charges are given the same changes. Any other charge takes the change of the nearest one that was repeated.", "As the Fermi level rises through the gap, the defect's charge goes from +2 to 0. (+2/0) lies 0.76 eV above the valence-band top and 0.68 eV below the conduction-band bottom. It takes more than one electron at once (negative U), and there the charge +1 lies 0.28 eV higher. No negative state was found to be stable in the gap.", "Counting from the valence-band top, the study from r²SCAN+rVV10's energies, in HSE06's gap of 1.2 eV, has (+2/0) at 0.54 eV. That puts (+2/0) 0.62 eV below HSE06's conduction-band bottom.", "At a charge of +2, it has 4 Se at 2.40 to 2.55 Å. At a charge of 0, it has 3 Se at 2.55 Å and 1 In at 2.57 Å, and one In atom has moved 2.9 Å away from it.", "The defect's own relaxation in DD-RSH-CAM gained 0.01 eV at +2, 0.01 eV at +1 and 0.02 eV at 0.", "The following capture's numbers are only for information, and aren't settled, since one of its two states isn't counted as stable. At a charge of +1 the defect can capture an electron from the conduction-band bottom, which frees 0.96 eV. The atoms then rearrange, by 43.1 amu^½ Å in mass-weighted distance, and give 0.83 eV to phonons, so the emission peaks at 0.13 eV. Of that relaxation, 0.05 eV is the correction for the cell's size, mostly for the ions' polarisation beyond it. The motion and its forces are only those within the cell. An atom moves by 1.5 Å or more, even to the nearest copy of the final structure. Any error in DD-RSH-CAM's gap passes into these energies. So this capture's relaxation may include a step from one well to another, which one pair of parabolas doesn't describe, and no phonon energy, Huang–Rhys factor, barrier or width is given. This capture is at the level (+1/0), 0.48 eV above the valence-band top and 0.96 eV below the conduction-band bottom. That isn't among the levels above, since the state at a charge of +1 misses being stable by 0.28 eV where it comes nearest. In that state, with one unpaired electron, it has 6 Se at 2.68 to 2.89 Å and 1 In at 3.22 Å. The guest has a host atom's site at a charge of 0 but not at +1, so the zero-phonon line and any relaxation energy include that rearrangement, which a capture may not bring about."]}, "run_times": ["HSE06 single point, with a search for lower states, in our DFT code (48 atoms): 268 s on 8 vCPUs (AMD EPYC).", "HSE06 relaxation, with a search for lower states, in our DFT code, 4 runs (48 to 49 atoms): 206 to 1,082 s each on 8 vCPUs (AMD EPYC, Intel Xeon).", "HSE06 band edges of the host in our DFT code (4 atoms): 7 s on 16 vCPUs (AMD EPYC).", "HSE06 relaxation of the host's own cell in our DFT code (4 atoms): 19 s on 8 vCPUs (Intel Xeon).", "HSE06 band edges of the host in our DFT code (4 atoms): 14 s on 8 vCPUs (Intel Xeon).", "DD-RSH-CAM single point, with a search for lower states, in our DFT code (48 atoms): 370 s on 8 vCPUs (AMD EPYC).", "DD-RSH-CAM relaxation, with a search for lower states, in our DFT code, 4 runs (48 to 49 atoms): 273 to 673 s each on 8 vCPUs (AMD EPYC, Intel Xeon).", "DD-RSH-CAM band edges of the host in our DFT code (4 atoms): 10 s on 16 vCPUs (AMD EPYC).", "DD-RSH-CAM relaxation of the host's own cell in our DFT code (4 atoms): 23 s on 8 vCPUs (Intel Xeon).", "DD-RSH-CAM band edges of the host in our DFT code (4 atoms): 13 s on 8 vCPUs (AMD EPYC).", "HSE06 relaxation, with a search for lower states, in our DFT code, 2 runs (49 atoms): 28 to 31 s each on one H100.", "HSE06 single point, with a search for lower states, in our DFT code (49 atoms): 10 s on one H100.", "DD-RSH-CAM relaxation, with a search for lower states, in our DFT code, 2 runs (49 atoms): 20 s each on one H100.", "DD-RSH-CAM single point, with a search for lower states, in our DFT code (49 atoms): 13 s on one H100.", "HSE06 single point of a reference in our DFT code (2 atoms): 15 s on 8 vCPUs (AMD EPYC).", "r²SCAN+rVV10 single point, with a search for lower states, in our DFT code, 3 runs (48 to 49 atoms): 57 to 155 s each on 8 vCPUs (AMD EPYC, AMD EPYC 9755, Intel Xeon).", "r²SCAN+rVV10 single point of a reference in our DFT code (2 atoms): 4 s on 8 vCPUs (AMD EPYC).", "G₀W₀ of the host in our DFT code (4 atoms): 77 s on 16 vCPUs (Intel Xeon).", "G₀W₀ of a doped supercell in our DFT code, 2 runs (49 atoms): 72 to 450 s each on 16 vCPUs (AMD EPYC, AMD EPYC 9755)."]}